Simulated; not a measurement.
{"material": "amorphous Hf₅₉La₄₁ oxide", "family": "amorphous high-κ oxides", "design": {"base": "Hf", "second": "La", "second_percent": 41, "third": null, "third_percent": 0, "fourth": null, "fourth_percent": 0, "nitrogen": 0}, "nominal_atomic_percent": {"Hf": 21.11, "La": 14.67, "O": 64.22}, "method": "One cell of this glass, which learned potentials quenched from the melt and DFT then relaxed. One cell's values scatter about the glass's. Springs kept the hot anions from pairing. So fast a quench leaves more disorder than a real glass has, and the composition may really crystallise or unmix. VASP then calculated the cells in r²SCAN+rVV10 at one k-point, without spin. A cell counts as relaxed if no force is over 0.15 eV/Å. A learned potential proposes how the ions follow a strain or a field, and directions in which it slides are pinned. That can leave one cell's modulus a fifth too high. The moduli are Voigt's averages, an upper bound. Neighbours are counted within 1.32 times the cation's usual distance to its three nearest anions, and their means are over the cations. The mean bond length averages each kind of bond's median. The formation energy is from the elements' crystals and molecules, whose runs had their own cutoff and k-meshes, with no correction. The electrons' responses are plain r²SCAN's. The spectrum is of independent electrons on a finer mesh, with the empty bands raised by HSE06's shift. Tauc's line is fitted where α is 30,000 to 200,000 per cm, and no gap is given where it ends well below the cells' lowest transitions. The index is at 633 nm, from ε∞ in a finite field, with that spectrum's dispersion.", "check_against_measurements": {"summary": "Against measurements on dense films and bulk glasses of oxides and oxynitrides, this method's mean error, and its root-mean-square error in a change, were: density 1% low and 5% (45 cases); Young's modulus 18% low and 21% (29 cases); index 1% high and 3% (34 cases); dielectric constant κ 3% low and 37% (76 cases); Tauc gap 13% low and 23% (31 cases, and 1 with no value). Over amorphous materials of all sorts, they were 1% high and 2% for 50 bond lengths, and 1% high and 13% for 53 coordination numbers. No formation energy or thermal conductivity was compared.", "properties": {"density": {"bar": "met", "least_change_taken_as_resolved": "12%"}, "Young's modulus": {"bar": "missed, with an error in a change of 21% (23% among films), against a bar of 11% and 64% for predicting no change", "least_change_taken_as_resolved": "26%"}, "refractive index": {"bar": "missed, with an error in a change of 4.1% among films, against a bar of 3.5% and 19% for predicting no change", "least_change_taken_as_resolved": "7%"}, "dielectric constant κ": {"bar": "missed, with an error in a change of 37% (45% among films), against a bar of 15% and 90% for predicting no change", "least_change_taken_as_resolved": "57%"}, "Tauc gap": {"bar": "missed, with an error in a change of 23%, against a bar of 9% and 39% for predicting no change", "least_change_taken_as_resolved": "26%"}, "mean bond length": {"bar": "missed, with an error in a change of 2.7% among films, against a bar of 2% and 22% for predicting no change", "least_change_taken_as_resolved": "4%"}, "mean coordination number": {"bar": "missed, with an error in a change of 13% (15% among films), against a bar of 10% and 69% for predicting no change", "least_change_taken_as_resolved": "17%"}}}, "known_limit": "In the comparison with measurements, five of nine films with much La or Zr had a calculated κ of 1.6 to 1.8 times the measured one, though two of LaLuO₃ had a third too little. So a rise in κ that comes from adding either may not be real.", "atoms_in_the_cell": {"Hf": 21, "La": 16, "O": 66}, "density_g_per_cm3": 8.047, "youngs_modulus_gpa": 102.506, "mean_coordination": 6.784, "mean_bond_length_angstrom": 2.302, "formation_energy_ev_per_atom": -3.75, "static_dielectric_constant": 24.614, "refractive_index": 2.081, "tauc_gap_ev": 5.051, "bulk_modulus_gpa": 84.012, "shear_modulus_gpa": 39.527, "electronic_dielectric_constant": 4.205, "hse06_gap_between_levels_at_gamma_ev": 4.934, "failures": [], "structure_from_the_learned_potential": {"cubic_cell_side_angstrom": 11.339, "positions_angstrom": {"Hf": [[7.362, 2.206, 4.46], [3.06, 0.341, 0.44], [7.638, 8.365, 0.685], [7.283, 7.249, 8.26], [6.373, 10.704, 2.549], [3.681, 2.056, 9.057], [11.3, 3.769, 8.125], [1.684, 8.757, 5.192], [5.811, 10.201, 8.965], [4.072, 7.8, 7.339], [6.21, 1.573, 0.214], [1.476, 0.126, 3.362], [2.474, 5.662, 1.367], [10.435, 11.272, 5.302], [1.097, 2.815, 0.604], [1.73, 8.767, 1.272], [9.374, 2.941, 10.664], [2.02, 9.302, 9.174], [2.735, 5.291, 9.315], [0.353, 0.81, 9.352], [9.566, 9.758, 9.145]], "La": [[7.826, 5.131, 2.253], [6.349, 4.862, 10.422], [11.054, 6.929, 7.017], [5.121, 7.394, 3.482], [7.826, 9.375, 5.877], [8.125, 5.205, 5.642], [10.324, 7.814, 3.277], [9.712, 11.327, 1.17], [11.122, 3.899, 3.947], [4.903, 4.062, 6.569], [10.543, 6.722, 10.884], [4.69, 7.924, 11.142], [1.985, 1.823, 6.244], [4.052, 2.958, 3.148], [8.324, 1.453, 7.78], [4.685, 11.031, 5.71]], "O": [[3.245, 7.623, 1.628], [0.899, 8.519, 10.788], [3.102, 3.516, 5.157], [0.696, 7.092, 4.93], [8.656, 7.174, 6.702], [8.799, 4.65, 0.027], [9.394, 3.63, 8.737], [1.158, 10.714, 5.457], [3.105, 0.761, 4.408], [3.95, 9.838, 8.016], [0.292, 1.666, 4.622], [2.626, 10.477, 1.976], [8.555, 0.644, 5.103], [10.763, 4.533, 6.341], [0.067, 2.782, 10.058], [11.185, 1.756, 7.538], [6.759, 5.351, 7.982], [1.402, 4.098, 2.208], [1.112, 9.165, 3.232], [6.086, 9.738, 4.316], [7.491, 2.317, 10.146], [6.391, 6.617, 1.076], [9.093, 7.11, 1.396], [9.329, 9.334, 11.118], [7.104, 6.542, 4.023], [0.632, 5.609, 8.779], [0.739, 6.936, 1.583], [3.143, 9.841, 10.861], [3.892, 5.273, 2.694], [10.076, 7.867, 8.904], [0.22, 10.197, 8.864], [2.278, 0.54, 8.792], [6.028, 3.792, 4.282], [2.927, 7.463, 9.288], [6.441, 11.227, 7.316], [6.519, 9.8, 10.8], [3.642, 8.511, 5.31], [5.948, 7.78, 6.54], [5.717, 8.976, 1.778], [4.277, 1.81, 7.138], [4.488, 3.924, 9.137], [7.54, 0.875, 1.504], [5.048, 0.734, 9.916], [9.648, 0.579, 9.902], [7.664, 7.066, 10.217], [2.092, 3.407, 8.294], [3.576, 5.859, 7.404], [7.338, 2.904, 6.335], [5.878, 0.975, 3.881], [9.54, 10.816, 7.221], [10.776, 11.142, 3.173], [8.174, 9.718, 2.23], [3.87, 5.687, 11.045], [1.713, 8.445, 7.233], [2.064, 1.589, 2.019], [0.926, 0.496, 11.309], [5.465, 8.059, 8.933], [5.919, 3.346, 0.928], [2.974, 2.266, 11.023], [4.885, 0.492, 1.364], [10.061, 9.291, 5.103], [7.693, 9.339, 8.399], [10.441, 2.456, 1.06], [1.546, 4.716, 11.08], [9.704, 5.718, 3.867], [8.778, 3.293, 3.654]]}}, "structure_relaxed_by_dft": {"cubic_cell_side_angstrom": 11.319, "positions_angstrom": {"Hf": [[7.365, 2.203, 4.46], [3.069, 0.351, 0.404], [7.636, 8.349, 0.716], [7.273, 7.253, 8.268], [6.377, 10.686, 2.547], [3.649, 2.067, 9.038], [11.271, 3.758, 8.098], [1.685, 8.745, 5.176], [5.781, 10.203, 8.957], [4.063, 7.791, 7.312], [6.209, 1.523, 0.206], [1.487, 0.144, 3.345], [2.474, 5.665, 1.358], [10.453, 11.261, 5.333], [1.075, 2.815, 0.59], [1.75, 8.768, 1.245], [9.336, 2.901, 10.616], [2.03, 9.308, 9.13], [2.72, 5.299, 9.275], [0.327, 0.789, 9.328], [9.518, 9.724, 9.162]], "La": [[7.849, 5.106, 2.256], [6.33, 4.828, 10.414], [11.024, 6.948, 6.999], [5.147, 7.352, 3.448], [7.833, 9.348, 5.867], [8.149, 5.19, 5.649], [10.318, 7.826, 3.251], [9.725, 11.302, 1.188], [11.16, 3.933, 3.96], [4.906, 4.054, 6.556], [10.597, 6.66, 10.874], [4.712, 7.888, 11.108], [1.995, 1.827, 6.218], [4.068, 2.936, 3.118], [8.305, 1.437, 7.746], [4.676, 10.993, 5.691]], "O": [[3.258, 7.615, 1.603], [0.922, 8.468, 10.743], [3.091, 3.52, 5.143], [0.717, 7.063, 4.924], [8.639, 7.169, 6.69], [8.748, 4.618, 11.309], [9.365, 3.597, 8.7], [1.186, 10.714, 5.471], [3.121, 0.764, 4.371], [3.919, 9.836, 7.979], [0.301, 1.676, 4.585], [2.609, 10.48, 1.937], [8.556, 0.653, 5.138], [10.717, 4.549, 6.331], [0.058, 2.767, 10.016], [11.155, 1.732, 7.489], [6.745, 5.355, 8.004], [1.414, 4.089, 2.192], [1.149, 9.155, 3.224], [6.086, 9.716, 4.304], [7.438, 2.291, 10.088], [6.357, 6.601, 1.182], [9.088, 7.079, 1.369], [9.328, 9.318, 11.137], [7.132, 6.531, 4.034], [0.619, 5.604, 8.738], [0.741, 6.942, 1.586], [3.142, 9.805, 10.842], [3.88, 5.274, 2.689], [9.914, 7.788, 8.922], [0.193, 10.14, 8.882], [2.256, 0.515, 8.805], [6.036, 3.791, 4.255], [2.94, 7.452, 9.251], [6.405, 11.224, 7.314], [6.545, 9.873, 10.786], [3.645, 8.501, 5.29], [5.95, 7.76, 6.539], [5.714, 8.984, 1.744], [4.264, 1.813, 7.127], [4.465, 3.915, 9.113], [7.555, 0.855, 1.498], [4.949, 0.719, 9.949], [9.605, 0.58, 9.893], [7.466, 7.092, 10.263], [2.067, 3.392, 8.277], [3.573, 5.843, 7.384], [7.316, 2.913, 6.33], [5.889, 0.974, 3.873], [9.537, 10.767, 7.232], [10.767, 11.09, 3.196], [8.187, 9.68, 2.275], [3.847, 5.668, 11.01], [1.705, 8.429, 7.215], [2.059, 1.595, 1.993], [0.896, 0.497, 11.291], [5.444, 8.1, 8.896], [5.912, 3.293, 0.936], [2.916, 2.288, 10.984], [4.865, 0.51, 1.388], [10.097, 9.264, 5.135], [7.663, 9.341, 8.387], [10.401, 2.451, 1.04], [1.479, 4.757, 11.047], [9.724, 5.72, 3.83], [8.803, 3.292, 3.69]]}}, "run_times": ["melt and quench on the learned potential PET-MAD-S 1.6 (with VASP's single points, to correct its pressure), 6 runs (98 to 103 atoms): 3,716 to 12,374 s each on 4 vCPUs (AMD EPYC, Intel Xeon).", "r²SCAN+rVV10 relaxation in VASP, 6 runs (98 to 103 atoms): 585 to 4,659 s each on 16 vCPUs (AMD EPYC, Intel Xeon).", "r²SCAN response to a field in VASP, 4 runs (98 to 103 atoms): 1,738 to 3,389 s each on 16 vCPUs (AMD EPYC, Intel Xeon).", "r²SCAN+rVV10 force constants in VASP, 4 runs (98 to 103 atoms): 907 to 2,552 s each on 16 vCPUs (AMD EPYC).", "r²SCAN+rVV10 elastic constants in VASP, 6 runs (98 to 103 atoms): 1,480 to 4,938 s each on 16 vCPUs (AMD EPYC).", "HSE06 levels in VASP, 4 runs (98 to 103 atoms): 347 to 561 s each on 16 vCPUs (AMD EPYC, Intel Xeon).", "r²SCAN optical spectrum in VASP, 4 runs (98 to 103 atoms): 807 to 1,720 s each on 16 vCPUs (AMD EPYC)."]}